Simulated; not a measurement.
{"formula": "Sr2CaBr6", "space_group": "P4_2/mnm", "property": "orbital make-up of the electronic states", "method": {"name": "r²SCAN+rVV10, with Löwdin's projections of the states", "program": "our DFT code", "known_error": "In our tests on 61 crystals, our DFT code and VASP agreed within 0.05 eV on a centre and 1 point on a share nine times in ten, but another choice of orbitals often changes a share by 10 to 60% of itself, and typically moves a centre by 0.1 eV, or by 0.3 for an early metal's d and 0.7 for a metal's p."}, "notes": ["Our DFT code projects the states on free atoms' orbitals, made orthogonal by Löwdin's method, and our own script averages over energy, so counts and shares are approximate.", "A shell's centre is the mean energy of the middle 80% of its filled states, over all its element's atoms, and its marks are the means around their 10% and 90% points. Its count includes its share of the bonds, so a formally empty shell has one too.", "Energies are from the valence-band top, and states are counted down to −17 eV. A shell may have gaps between its marks, so its centre is a mean and needn't be a level. Weight in a distant band can pull a mark far out, and the centre too.", "The shares of the highest filled and the lowest empty state are means over any states that are degenerate with them. Those within 0.3 eV can differ, since a flatter band nearby can outweigh that state.", "The empty d shells of Sr and Ca are projected on for the shares, and not for the counts.", "The d shells of Sr and Ca are wide enough to take in part of the neighbours' states, so their weight in the filled states can be too high.", "These states are calculated without spin–orbit coupling, which would split Br 4p.", "The remaining notes are on the crystal's structure and ground state.", "The gap of a halide in r²SCAN+rVV10 is typically 25 to 35% too narrow, by our tests."], "caution": "Some of these results are doubtful; see the notes after them.", "structure": {"cell": {"a": 6.959, "c": 13.6}, "sites": [["Sr", "4e", 0, 0, 0.3334], ["Ca", "2a", 0, 0, 0], ["Br", "4f", 0.2943, 0.2943, 0], ["Br", "8j", 0.3064, 0.3064, 0.3404]], "relaxed_in": "r²SCAN+rVV10", "starting_structure": "a calculated one from the Alexandria database"}, "values": {"filled_shells": {"Br 4p": {"electrons_per_atom": 5.8, "centre_eV": -1.17, "lower_mark_eV": -2.0, "upper_mark_eV": -0.4}}, "shares_within_0.3_eV_of_the_valence_band_top_percent": {"Br 4p": 99, "Sr 4d": 1}, "shares_within_0.3_eV_of_the_conduction_band_bottom_percent": {"Sr 4d": 22, "Ca 3d": 13, "Br 4p": 2, "the rest": 63}, "shares_of_the_highest_filled_state_percent": {"Br 4p": 100}, "shares_of_the_lowest_empty_state_percent": {"Sr 4d": 5, "Ca 3d": 2, "the rest": 94}}, "ground_state": {"method": "r²SCAN+rVV10", "program": "our DFT code", "energy_above_hull_meV_per_atom": 46, "magnetic_order": "none"}, "notes_on_the_results": {"notes": ["The rest of the states lies in shells that aren't named, such as most elements' outer s, or in no orbital, as between the atoms. At the conduction-band bottom it is so large that the named shells are a poor description. Most metals' empty p shells aren't projected on, so their neighbours' counts and shares take in part of that weight."]}, "run_times": {"this_property": ["Our DFT code, r²SCAN+rVV10 single point with density of states, 2 runs (18 atoms, 48 k-points, 256-point k-mesh for the density of states): 33 to 35 s each on 16 vCPUs (Intel Xeon).", "Of these, the runs added for the analysis of the shells (methods run: r²SCAN+rVV10) used 9.3 vCPU-minutes.", "Of these, the runs added for the analysis of the band edges (methods run: r²SCAN+rVV10) used 8.8 vCPU-minutes.", "A calculation may also rest on runs that weren't added for it."]}}